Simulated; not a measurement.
{"formula": "La6PtAg5", "space_group": "Cmmm", "property": "Bader charges", "method": {"name": "r²SCAN, with Bader's analysis of the density", "program": "our DFT code", "known_error": "In our tests on over 100 crystals, our DFT code's and VASP's mean charges of an element differed by 0.01 e in the median, and by about 0.3 e at most, in perchlorates, where our DFT code's match a calculation with all the electrons."}, "notes": ["Sites are numbered by element in the order of the structure's list, and are given only where an element's atoms differ by 0.05 e or more.", "A Bader charge is not an oxidation state: in a salt it's usually smaller, and in an alloy it also counts how the atoms share the space.", "Our own script averages the atoms' charges, and gives any maximum of the density on a bond between two like atoms of a non-metal or metalloid to those atoms.", "Electrons between the atoms, as in an electride, count as an atom's unless the density has a maximum there.", "The values leave out spin–orbit coupling."], "structure": {"cell": {"a": 5.321, "b": 16.096, "c": 7.598}, "sites": [["La", "4k", 0, 0, 0.2346], ["La", "8n", 0, 0.3423, 0.2446], ["Pt", "2b", 0.5, 0, 0], ["Ag", "2c", 0.5, 0, 0.5], ["Ag", "4i", 0, 0.1815, 0], ["Ag", "4j", 0, 0.171, 0.5]], "relaxed_in": "r²SCAN", "starting_structure": "a calculated one from the Alexandria database"}, "values": {"mean_charges_e": {"La": 1.34, "Pt": -1.99, "Ag": -1.21}, "charges_of_unlike_sites_e": {"Ag1": -1.24, "Ag2": -1.19, "Ag3": -1.23}, "mean_basin_volumes_Å3": {"La": 24.2, "Pt": 32.3, "Ag": 29.6}}, "ground_state": {"method": "r²SCAN", "program": "our DFT code", "energy_above_hull_meV_per_atom": 24, "magnetic_order": "none"}, "run_times": {"this_property": ["Our DFT code, r²SCAN single point with Bader charges (12 atoms, 320 k-points): 21 s on 16 vCPUs (AMD EPYC)."]}}